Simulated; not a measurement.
{"formula": "TaPt6Cu5", "space_group": "Cmmm", "property": "Bader charges", "method": {"name": "r²SCAN, with Bader's analysis of the density", "program": "our DFT code", "known_error": "In our tests on over 100 crystals, our DFT code's and VASP's mean charges of an element differed by 0.01 e in the median, and by about 0.3 e at most, in perchlorates, where our DFT code's match a calculation with all the electrons."}, "notes": ["Sites are numbered by element in the order of the structure's list, and are given only where an element's atoms differ by 0.05 e or more.", "A Bader charge is not an oxidation state: in a salt it's usually smaller, and in an alloy it also counts how the atoms share the space.", "Our own script averages the atoms' charges, and gives any maximum of the density on a bond between two like atoms of a non-metal or metalloid to those atoms.", "Electrons between the atoms, as in an electride, count as an atom's unless the density has a maximum there.", "The values leave out spin–orbit coupling."], "values": {"mean_charges_e": {"Ta": 1.85, "Pt": -0.59, "Cu": 0.34}, "charges_of_unlike_sites_e": {"Pt1": -0.65, "Pt2": -0.55, "Cu1": 0.36, "Cu2": 0.3, "Cu3": 0.36}, "mean_basin_volumes_Å3": {"Ta": 11.4, "Pt": 17.3, "Cu": 10.4}}, "structure": {"cell": {"a": 3.938, "b": 11.759, "c": 7.227}, "sites": [["Ta", "2a", 0, 0, 0], ["Pt", "4l", 0, 0.5, 0.2471], ["Pt", "8n", 0, 0.1672, 0.2532], ["Cu", "2d", 0, 0, 0.5], ["Cu", "4i", 0, 0.3296, 0], ["Cu", "4j", 0, 0.3367, 0.5]], "relaxed_in": "r²SCAN", "starting_structure": "a calculated one from the Alexandria database"}, "ground_state": {"method": "r²SCAN", "program": "our DFT code", "energy_above_hull_meV_per_atom": 0, "magnetic_order": "none"}, "run_times": {"this_property": ["Our DFT code, r²SCAN single point with Bader charges (12 atoms, 540 k-points): 58 s on 4 vCPUs (AMD EPYC)."]}}